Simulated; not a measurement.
{"material": "amorphous As₃₂Ge₃₀Te₃₈", "nominal_atomic_percent": {"As": 32.0, "Ge": 30.0, "Te": 38.0}, "how_its_cells_were_made": "A learned potential (a NEP) cooled 6 melts of about 100 atoms (starting temperature 1200 K) at 0.7 K/ps, under 0.3 GPa, and another, PET-MAD, annealed them. VASP, in r²SCAN+rVV10 without spin, then relaxed each glass's atoms and volume at 0 K. The melts were cooled under a load, which was chosen to bring six trial glasses near their measured densities. So fast a quench leaves more disorder than a real glass has, and the composition may really crystallise or unmix.", "cell": "Number 5 of 6. One cell's values scatter about the glass's.", "atoms_in_the_cell": {"As": 32, "Ge": 30, "Te": 38}, "structure": {"method": "A learned potential's quench, last relaxed in r²SCAN+rVV10 by our DFT code.", "cubic_cell_side_angstrom": 14.429, "positions_angstrom": {"As": [[13.74, 13.36, 0.2], [12.0, 5.6, 14.19], [10.96, 8.75, 2.9], [6.05, 12.72, 0.86], [1.37, 2.33, 2.02], [2.26, 8.75, 3.14], [11.26, 3.65, 12.91], [1.08, 1.35, 4.33], [8.13, 4.98, 4.13], [9.12, 7.24, 2.27], [6.59, 14.4, 2.62], [13.03, 1.55, 4.28], [6.61, 8.86, 4.1], [12.11, 4.82, 2.13], [2.7, 4.43, 2.41], [0.45, 1.89, 13.37], [13.52, 13.56, 7.37], [10.4, 12.37, 10.24], [13.78, 8.27, 5.32], [5.46, 6.83, 1.37], [6.88, 13.0, 4.63], [12.75, 1.22, 14.43], [7.7, 1.52, 12.23], [1.11, 10.31, 8.33], [11.72, 7.07, 4.6], [1.18, 1.42, 9.74], [8.5, 8.21, 12.91], [4.72, 3.21, 1.51], [7.16, 8.66, 1.69], [0.5, 7.08, 3.48], [11.97, 9.65, 7.95], [13.85, 12.01, 5.45]], "Ge": [[6.82, 12.51, 8.69], [6.52, 4.81, 2.23], [0.16, 14.36, 11.64], [4.13, 7.17, 11.62], [9.93, 10.09, 9.34], [2.44, 12.1, 9.22], [2.01, 8.08, 0.79], [13.3, 2.57, 2.03], [9.86, 5.3, 7.85], [1.62, 5.68, 5.3], [2.57, 5.19, 11.31], [1.61, 9.93, 12.39], [5.87, 14.36, 11.93], [7.19, 7.02, 9.78], [9.8, 3.91, 2.53], [1.41, 14.02, 8.07], [13.23, 13.57, 3.6], [9.36, 9.81, 4.55], [13.43, 3.21, 11.93], [4.49, 12.2, 7.84], [1.07, 3.69, 8.31], [9.09, 12.17, 12.3], [5.46, 11.02, 4.2], [9.39, 7.9, 10.59], [13.44, 11.48, 8.8], [9.67, 6.54, 14.4], [5.4, 3.21, 10.52], [7.31, 0.53, 8.04], [9.5, 1.95, 5.53], [4.48, 7.61, 3.52]], "Te": [[3.51, 14.21, 6.43], [4.1, 11.36, 1.98], [7.88, 10.31, 7.68], [4.19, 6.24, 5.68], [8.78, 12.01, 3.1], [9.96, 10.26, 13.87], [4.54, 0.57, 9.84], [3.6, 3.2, 12.6], [14.35, 9.36, 14.38], [10.61, 5.5, 10.49], [4.48, 0.05, 14.12], [9.97, 1.38, 3.0], [14.39, 5.45, 11.02], [6.57, 11.83, 11.42], [9.69, 14.25, 6.87], [11.32, 11.22, 5.95], [2.27, 3.12, 5.87], [11.77, 12.43, 1.72], [11.28, 3.69, 6.33], [12.66, 11.61, 11.32], [6.36, 5.77, 12.0], [1.59, 5.54, 0.29], [0.98, 8.56, 10.2], [2.48, 12.42, 11.79], [1.01, 13.25, 2.2], [4.35, 1.18, 3.18], [7.23, 5.14, 7.92], [3.6, 4.64, 8.9], [9.0, 1.29, 9.97], [4.04, 10.18, 6.22], [5.04, 8.54, 9.59], [14.41, 6.41, 7.25], [12.93, 1.7, 9.8], [9.11, 14.33, 13.78], [7.08, 2.83, 5.4], [9.95, 7.57, 6.49], [3.95, 9.01, 13.54], [8.35, 4.18, 0.26]]}}, "density": {"method": "The volume that VASP's r²SCAN+rVV10 gave after the learned potential's quench.", "known_error": "It was about 4% under the measured density in 32 chalcogenide glasses and films.", "g_per_cm3": 5.21}, "thermal_conductivity": {"method": "Calculated by the harmonic theory of Allen and Feldman, in r²SCAN+rVV10 without spin, by our plane-wave PAW DFT code. That relaxed the cell's atoms again at its volume, to 0.003 eV/Å, and found its force constants by perturbation theory, at 300 eV and Γ. They were interpolated to 4×4×4 wavevectors. The long-ranged forces of the Born charges are left out in this cell, where the filled and empty levels at that k-point, which may be a defect's, lie within 0.5 eV, and the levels there are smeared by 0.05 eV. A mode's diffusivity sums its couplings to the others by the heat flux, and we gave that sum's delta function a Gaussian's standard deviation of 0.37 meV, which is four spacings of the lower half of the modes. The modes have Bose–Einstein statistics, and the structure is frozen at every temperature. Anharmonicity, the long free paths of sound waves, any electrons' heat and a film's interfaces are left out.", "known_error": "It usually reads low, and it failed its check on changes. For about 35 chalcogenide glasses and films at room temperature, it gave a median of about 0.75 of the measured value, and 0.6 to 1.15 for eight in ten. Most bulk selenides read about 0.7, as did Ge₂Sb₂Te₅, the best-measured film, while one laboratory's films and two Te-rich glasses mostly read high. It followed the changes among bulk Ge–Ga–Se glasses, but among like tellurides it did worse than assuming none. Other temperatures are unchecked, and many such glasses soften or crystallise below 600 K.", "at_300_k_w_per_m_k": 0.166, "along_x_y_and_z_at_300_k_w_per_m_k": [0.163, 0.164, 0.171], "by_temperature_w_per_m_k": {"100 K": 0.152, "150 K": 0.16, "200 K": 0.163, "250 K": 0.165, "300 K": 0.166, "400 K": 0.167, "500 K": 0.167, "600 K": 0.167}}, "run_times": ["r²SCAN+rVV10 relaxation, perturbation theory and Allen–Feldman sums in our DFT code (100 atoms): 1,061 s on 16 vCPUs (AMD EPYC)."]}